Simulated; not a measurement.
{"formula": "BaFeF4", "space_group": "Cmc2_1", "property": "spontaneous polarisation and its reversal", "method": {"name": "r²SCAN+U (U = 2.5 eV on Fe), by the Berry phase along a path from a relaxed non-polar structure, at 0 K", "program": "The DFT code, with our own scripts for that structure, the path, the branch and the barrier", "known_error": "In our tests on 22 ferroelectric phases, the polarisation at 0 K was typically 28% from the one measured at finite temperature and usually too high, by half or more in all five with barriers under 5 meV per atom. At worst it was 6.6 times the measured one in SrBi₂Ta₂O₉ and 3.5 times in Sn₂P₂S₆, or 1.9 and 2.3 times other published values, which we took up only after seeing those misses. No measurement tests the barrier or the field."}, "notes": ["The polarisation is the change from the reference, a non-polar structure halfway to the reversed crystal, on the one branch that the Berry phase follows over 7 points of a path from there to the crystal, which are interpolated and not relaxed. It is the charge that this route carries, and one that moves other atoms, or turns whole molecules, can give another size or the opposite sign.", "The reference is the top of the path. Another route could be easier.", "The remaining notes are on the crystal's structure and ground state.", "In our tests on five chlorides and bromides, the gap in r²SCAN with a U was up to 1.5 eV too narrow. We have tested no fluoride, whose gap may be several eV too narrow.", "r²SCAN+U can choose the wrong magnetic order, or give one to a crystal that really has none."], "caution": "Some of these results are doubtful; see the notes after them.", "structure": {"cell": {"a": 4.293, "b": 14.907, "c": 5.719}, "sites": [["Ba", "4a", 0, 0.1509, 0], ["Fe", "4a", 0, 0.4124, 0.035], ["F", "4a", 0, 0.0826, 0.5392], ["F", "4a", 0, 0.302, 0.2385], ["F", "4a", 0, 0.3248, 0.7627], ["F", "4a", 0, 0.4677, 0.3867]], "relaxed_in": "r²SCAN+U (U = 2.5 eV on Fe)", "starting_structure": "a measured one from the Crystallography Open Database"}, "values": {"spontaneous_polarisation_μC_per_cm2": 11.2, "switching_barrier_upper_bound_meV_per_atom": 23.4, "polar_well_depth_upper_bound_meV_per_atom": null, "ideal_switching_field_upper_bound_MV_per_cm": null, "its_components_along_the_axes_μC_per_cm2": {"c": -11.2}, "quanta_between_branches_μC_per_cm2": {"c": 50.1}, "shifts_along_the_polarisation_Å": {"Ba": 0.25, "Fe": 0.05, "F1": 0.03, "F2": 0.32, "F3": 0.18, "F4": -0.53}, "reference_band_gap_eV": 3.32, "reference_energy_above_the_crystal_meV_per_atom": null, "reference_structure": {"space_group": "Cmcm", "cell": {"a": 4.316, "b": 14.807, "c": 5.677}, "sites": [["Ba", "4c", 0, 0.353, 0.25], ["Fe", "4c", 0, 0.096, 0.25], ["F", "4a", 0, 0, 0], ["F", "4c", 0, 0.5918, 0.25], ["F", "8f", 0, 0.1922, 0]]}}, "ground_state": {"method": "r²SCAN+U", "program": "dft", "energy_above_hull_meV_per_atom": 0, "magnetic_order": "antiferromagnetic"}, "notes_on_the_results": {"notes": ["Relaxed with its symmetry held, the reference came out 23.4 meV per atom above the crystal. It is given with its own axes, origin and order of sites.", "The shifts of the crystal's sites run from the reference to the crystal, and are measured from the mean of the F atoms. The largest shift in any direction is 0.72 Å, of F.", "The ideal field, which is too unsure to be given as a value, came out as 34.8 MV/cm, from the path's steepest slope of the energy against the polarisation, with the whole crystal turning over at once. Real crystals switch at far lower fields, by moving the walls between domains, if they don't break down first.", "The path has a gap at every point that was calculated.", "Another reference, in space group Cmcm, lies 24.2 meV per atom above the crystal. Its unrelaxed path's barrier is 24.2 meV per atom. By that route the polarisation would be 13.9 μC/cm² along +c, since other atoms end in other places, and so more or less charge is carried across the crystal.", "With a U this crystal's electrons have several states, which weren't searched again in the reference. That could therefore lie lower, so its energy, the well's depth and the field aren't given as values."]}, "run_times": {"this_property": ["The learned potential PET-OMat, screening of polarisation-switching paths (24 atoms, 2 paths): 17 s on 4 vCPUs (AMD EPYC).", "r²SCAN+U relaxation, 3 runs (24 atoms, 24 k-points, spin-polarised): from 84 s (7 steps) to 94 s (9 steps) on 16 vCPUs (Intel Xeon), summing to 4.4 min.", "r²SCAN+U single point, 2 runs (24 atoms, 120 k-points, spin-polarised): 53 s to 1.8 min each on 16 vCPUs (Intel Xeon).", "r²SCAN+U single point with band energies, 4 runs (24 atoms, 120 k-points, spin-polarised): from 53 s (bands at 13 k-points) to 2.0 min (bands at 84 k-points) on 16 vCPUs (Intel Xeon), summing to 5.4 min.", "r²SCAN+U single point with Berry-phase polarisation, 13 runs (24 atoms, 60 k-points, spin-polarised): 73 s to 3.9 min each on 16 vCPUs (Intel Xeon), summing to 21 min.", "Together these used 9.0 vCPU-hours."]}}